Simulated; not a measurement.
{"formula": "GdY2PtAu2In3", "space_group": "Amm2", "property": "relaxed structure and formation energy", "method": {"name": "r²SCAN", "program": "our DFT code", "known_error": "On alloys and other crystals with few anions or none in our tests, it missed measured formation enthalpies by 0.05 eV per atom and volumes by 1.5% on average. Its competing phases and elements may have used any of our builds. Put on one zero, their energies agreed within 0.13 meV per atom in nine of ten, but about one magnetic run in fifty ended in another state."}, "notes": ["A learned potential took the relaxation's first steps, and DFT finished it. No distortion of lower symmetry was looked for, except any that an order of spins or orbitals brings, so the crystal may be unstable against one.", "The values with spin–orbit coupling rest on a further run, with no atom moved and the spins started along c. All the others leave it out. In our tests on six compounds, our DFT code and VASP differed by 0.01 eV per atom on average in the coupling's effect on the formation energy.", "The hull is built from a list of measured and predicted phases of these elements, in the same method. Most of those were relaxed by a learned potential and then loosely by DFT, which in a few left the potential's cell as it was.", "In our tests the cohesive energies of 22 transition metals missed by 0.4 eV per atom on average, and a compound carries its elements' errors in proportion.", "The states at the Fermi level are averaged over about 0.1 eV.", "A label such as In1 counts that element's sites, in the structure's order.", "Our list of phases has no other structure of this formula, so none was compared.", "r²SCAN can choose the wrong magnetic order in a metal."], "structure": {"cell": {"a": 3.935, "b": 13.373, "c": 7.713}, "sites": [["Gd", "2a", 0, 0, 0], ["Y", "4d", 0, 0.201, 0.3958], ["Pt", "2a", 0, 0, 0.5957], ["Au", "4e", 0.5, 0.1677, 0.0972], ["In", "2b", 0.5, 0, 0.3415], ["In", "4e", 0.5, 0.1277, 0.7243]], "relaxed_in": "r²SCAN", "before_relaxation": {"source": "a calculated one from the Open Quantum Materials Database", "space_group": "Amm2", "cell": {"a": 3.959, "b": 13.409, "c": 7.739}, "sites": [["Gd", "2a", 0, 0, 0], ["Y", "4d", 0, 0.2005, 0.3984], ["Pt", "2a", 0, 0, 0.5989], ["Au", "4e", 0.5, 0.1667, 0.0989], ["In", "2b", 0.5, 0, 0.3425], ["In", "4e", 0.5, 0.1283, 0.7271]]}}, "values": {"formation_energy_eV_per_atom": -0.949, "energy_above_hull_meV_per_atom": 0, "cohesive_energy_eV_per_atom": 4.5, "band_gap_eV": 0.0, "states_at_fermi_level_per_eV_per_atom": 0.41, "unenhanced_sommerfeld_coefficient_mJ_per_K2_per_mol_of_atoms": 0.97, "density_g_per_cm3": 10.38, "volume_Å3_per_atom": 22.55, "magnetic_order": "antiferromagnetic", "kind_of_order_is_decided_in_this_method": true, "net_moment_μB_per_formula_unit": 0.0, "formation_energy_with_spin_orbit_eV_per_atom": -0.964, "band_gap_with_spin_orbit_eV": 0.0, "states_at_fermi_level_with_spin_orbit_per_eV_per_atom": 0.42, "dimensions_of_bonding": 3, "is_polar": true, "nearest_neighbours_Å": {"Pt–In": 2.78, "Au–In": 2.91, "Y–Au": 3.06, "Gd–Au": 3.08}, "neighbours": {"Gd": "4 Au at 3.08 Å, 1 Pt at 3.12 Å and 6 In (2 at 3.29 and 4 at 3.36 Å)", "Y": "4 Au at 3.06 Å, 1 Pt at 3.10 Å and 6 In (2 at 3.30, 2 at 3.35 and 2 at 3.36 Å)", "Pt": "6 In (2 at 2.78 and 4 at 2.79 Å), 2 Y at 3.10 Å and 1 Gd at 3.12 Å", "Au": "3 In (1 at 2.91 and 2 at 2.93 Å), 4 Y at 3.06 Å and 2 Gd at 3.08 Å", "In1": "2 Pt at 2.78 Å, 2 Au at 2.93 Å, 2 Gd at 3.29 Å, 4 Y at 3.36 Å and 2 In at 3.41 Å", "In2": "2 Pt at 2.79 Å, 2 Au at 2.91 and 2.93 Å, 4 Y (2 at 3.30 and 2 at 3.35 Å), 2 Gd at 3.36 Å and 2 In at 3.41 Å"}, "shortest_distances_of_other_pairs_Å": {"Gd–Gd": 3.94, "Y–Y": 3.94, "Pt–Pt": 3.94, "Au–Au": 3.94}, "lowest_mixture_of_other_formulas": [{"formula": "Y3PtAu2In3", "space_group": "P-62m", "share_of_atoms": 0.667, "formation_energy_eV_per_atom": -0.965, "structure_is_from": "OQMD"}, {"formula": "Gd3PtAu2In3", "space_group": "P-62m", "share_of_atoms": 0.333, "formation_energy_eV_per_atom": -0.917, "structure_is_from": "OQMD"}], "energy_above_that_mixture_meV_per_atom": 0}, "notes_on_the_results": {"notes": ["The formation energy is relative to ferromagnetic hcp Gd, hcp Y (ferromagnetic in r²SCAN, unlike the real metal; the moments lower that metal by about 40 meV per Y atom), fcc Pt, fcc Au and tetragonal In."]}, "run_times": {"relaxation_and_ground_state": ["The learned potential PET-OMat, first guess at the structure, which DFT may not use (9 atoms): 13 s on 4 vCPUs (AMD EPYC).", "Our DFT code, r²SCAN single point, 5 runs (9 atoms, spin-polarised): from 15 s (168 k-points, light settings) to 23 s (192 k-points, light settings) on 4 vCPUs (AMD EPYC), summing to 1.7 min.", "Our DFT code, r²SCAN single point, 9 runs (spin-polarised): from 16 s (9 atoms, 480 k-points) to 39 s (18 atoms, 256 k-points) on 16 vCPUs, summing to 3.4 min.", "Our DFT code, r²SCAN relaxation, 4 runs (spin-polarised, 4 steps): from 13 s (9 atoms, 180 k-points) to 2.1 min (18 atoms, 256 k-points) on 16 vCPUs, summing to 4.5 min.", "Our DFT code, r²SCAN single point with band energies (18 atoms, 256 k-points, bands at 102 k-points, spin-polarised): 2.6 min on 16 vCPUs (Intel Xeon).", "Our DFT code, r²SCAN single point with density of states (18 atoms, 48 k-points, 384-point k-mesh for the density of states, spin-polarised): 51 s on 16 vCPUs (Intel Xeon).", "Our DFT code, r²SCAN+SOC single point with density of states (18 atoms, 48 k-points, 384-point k-mesh for the density of states): 1.8 min on 16 vCPUs (Intel Xeon).", "Together these used 3.6 vCPU-hours."]}}